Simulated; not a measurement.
{"formula": "CoPt5P", "space_group": "P4/mmm", "property": "band gap", "method": {"name": "HSE06, without phonons or spin–orbit coupling", "program": "dft", "known_error": "In our tests HSE06 closed several narrow gaps, of up to 0.3 eV, and an optical one of 0.75 eV. A zero can also be false where the real crystal has a lower symmetry."}, "notes": ["The run keeps the crystal's symmetry, so it could miss a gap that needs orbitals or charges to order.", "The remaining notes are on the crystal's structure and ground state.", "r²SCAN can give a metal moments that are too large, or that the real one lacks, and can choose the wrong order."], "structure": {"cell": {"a": 3.88, "c": 6.923}, "sites": [["Co", "1a", 0, 0, 0], ["Pt", "1c", 0.5, 0.5, 0], ["Pt", "4i", 0, 0.5, 0.2885], ["P", "1d", 0.5, 0.5, 0.5]], "relaxed_in": "r²SCAN", "starting_structure": "a calculated one from the Alexandria database"}, "values": {"band_gap_eV": 0.0}, "ground_state": {"method": "r²SCAN", "program": "dft", "energy_above_hull_meV_per_atom": 0, "band_gap_eV": 0.0, "band_gap_with_spin_orbit_eV": 0.0, "magnetic_order": "antiferromagnetic"}, "run_times": {"this_property": ["HSE06 single point with band energies (28 atoms, 30 k-points, bands at 12 k-points, spin-polarised): 2.6 min on 32 vCPUs (AMD EPYC).", "HSE06 single point (28 atoms, 30 k-points, spin-polarised): 2.5 min on 16 vCPUs (AMD EPYC).", "Together these used 2.1 vCPU-hours."]}}